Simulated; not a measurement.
{"formula": "C24H40N2O4", "space_group": "P-1", "property": "effective masses", "method": {"name": "r²SCAN+rVV10 without spin–orbit coupling or phonons, as the bare bands' conductivity masses, averaged over each edge's carriers at 300 K", "program": "The DFT code and BoltzTraP2 26.3.1"}, "notes": ["A carrier's mass is the harmonic mean over directions.", "The distance to the next band is the least at one k-point, among the states within 0.1 eV of the edge.", "A density-of-states mass gives the effective density of states at 300 K, and can lie under the conductivity mass where a band isn't parabolic.", "Values are capped at 50 mₑ. A heavier mass is only rough, and the interpolation's noise can make it far too light.", "Coordinates of k are in the reciprocal axes of the conventional cell.", "The remaining notes are on the crystal's structure and ground state.", "In a crystal of molecules, the gap in r²SCAN+rVV10 was typically 35 to 45% narrower than by G₀W₀ in our tests."], "structure": {"cell": {"a": 6.371, "b": 8.847, "c": 11.184, "alpha": 65.71, "beta": 74.89, "gamma": 77.32}, "sites": [["C", "2i", 0.0654, 0.2091, 0.3082], ["C", "2i", 0.0591, 0.0505, 0.7946], ["C", "2i", 0.1214, 0.05, 0.6524], ["C", "2i", 0.14, 0.8792, 0.6436], ["C", "2i", 0.1625, 0.2574, 0.1588], ["C", "2i", 0.1828, 0.8916, 0.1604], ["C", "2i", 0.2986, 0.4417, 0.5631], ["C", "2i", 0.3272, 0.4545, 0.7781], ["C", "2i", 0.353, 0.9562, 0.1952], ["C", "2i", 0.3675, 0.1433, 0.1266], ["C", "2i", 0.3796, 0.4635, 0.4302], ["C", "2i", 0.4184, 0.4776, 0.6343], ["H", "2i", 0.0183, 0.3231, 0.3301], ["H", "2i", 0.007, 0.1419, 0.5911], ["H", "2i", 0.0382, 0.2632, 0.1054], ["H", "2i", 0.1093, 0.9263, 0.8652], ["H", "2i", 0.0821, 0.5142, 0.1139], ["H", "2i", 0.153, 0.1348, 0.8018], ["H", "2i", 0.1925, 0.1341, 0.3662], ["H", "2i", 0.1421, 0.3958, 0.614], ["H", "2i", 0.2083, 0.7546, 0.2057], ["H", "2i", 0.2054, 0.8911, 0.5397], ["H", "2i", 0.2152, 0.9237, 0.0522], ["H", "2i", 0.2645, 0.7949, 0.7003], ["H", "2i", 0.282, 0.0939, 0.6054], ["H", "2i", 0.2887, 0.4639, -0.0022], ["H", "2i", 0.2872, 0.4346, 0.3752], ["H", "2i", 0.3268, 0.9188, 0.3038], ["H", "2i", 0.3387, 0.4424, 0.1444], ["H", "2i", 0.4096, 0.1784, 0.0181], ["H", "2i", 0.5023, 0.1705, 0.156], ["H", "2i", 0.5145, 0.8916, 0.1683], ["O", "2i", 0.1575, 0.3837, 0.8348], ["O", "2i", 0.4246, 0.5096, 0.8345], ["N", "2i", 0.2218, 0.4314, 0.1001]], "relaxed_in": "r²SCAN+rVV10", "starting_structure": "a measured one from the Crystallography Open Database"}, "values": {"electron_mass_mₑ": 20, "electron_masses_by_direction_mₑ": {"at 10° from the normal to the bc plane": 10, "at 9° from c": 20, "at 3° from the normal to the ac plane": "over 50"}, "electron_density_of_states_mass_mₑ": 13, "effective_density_of_conduction_states_at_300_K_per_cm3": 1.2e+21, "conduction_bottom_at": "zone-boundary point k = (0.5, 0, 0.5)", "distance_to_the_next_conduction_band_eV": 1.06, "hole_mass_mₑ": 16, "hole_masses_by_direction_mₑ": {"at 22° from a": 8.4, "at 4° from [10−1]": 24, "at 17° from the normal to the ac plane": 44}, "hole_density_of_states_mass_mₑ": 9.0, "effective_density_of_valence_states_at_300_K_per_cm3": 6.8e+20, "valence_top_at": "zone-boundary point k = (0.5, 0, 0.5)", "distance_to_the_next_valence_band_eV": 0.01}, "ground_state": {"method": "r²SCAN+rVV10", "program": "dft", "energy_above_hull_meV_per_atom": 83, "magnetic_order": "none"}, "notes_on_the_results": {"notes": ["Electrons, whose edge lies at the zone-boundary point k = (0.5, 0, 0.5): 10.5 mₑ at 10° from the normal to the bc plane, 20.0 at 9° from c and 130 at 3° from the normal to the ac plane, with a harmonic mean of 19.6. Their density-of-states mass, with all bands and valleys, is 13.5 mₑ. At the edge's own wavevector, the next band lies 1.23 eV higher. Among the states within 0.1 eV of the edge, that vertical distance falls to about 1.06 eV.", "The remaining notes are on the crystal's structure and ground state.", "Its volume ends 6% smaller than in the measured structure from which it began. The calculation leaves out thermal and zero-point expansion."], "on_the_method": {"known_error": "We have no test on crystals of molecules or on bands as narrow as its electrons' and holes', whose masses depend strongly on the functional, and whose real carriers often hop as small polarons."}}, "run_times": {"this_property": ["r²SCAN+rVV10 single point with band energies, 5 runs (70 atoms, 24 k-points): from 6 s (bands at 1 k-point) to 47 s (bands at 320 k-points) on 16 vCPUs, summing to 2.0 min.", "BoltzTraP2, band interpolation and Boltzmann transport (70 atoms, 6 bands, 213 irreducible k-points): 2 s on 4 vCPUs (AMD EPYC).", "Together these used 32 vCPU-minutes."]}}